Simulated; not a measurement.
{"material": "Hf0.5Zr0.5O2 with Gd on 12.5% of the cation sites, Si on 6.25% of the cation sites and compensating vacancies on 3.12% of the O sites, stress-free", "series": ["Hf0.5Zr0.5O2 with 4 X on cation sites, 2 Si on cation sites and 2 anion vacancies, in a cell of 32 formula units, stress-free: the element X changes", "Hf0.5Zr0.5O2 with 2n Gd on cation sites, n Si on cation sites and n anion vacancies, in a cell of 32 formula units, stress-free: the number n changes", "Fluorite oxides with 4 Gd on cation sites, 2 Si on cation sites and 2 anion vacancies, in a cell of 32 formula units, stress-free: the host changes", "Hf0.5Zr0.5O2 with 4 Gd on cation sites, 2 X on cation sites and 2 anion vacancies, in a cell of 32 formula units, stress-free: the element X changes"], "method": "Plane-wave PAW DFT in our DFT code, with static nuclei, in a neutral periodic cell of 32 formula units, Hf13Zr13Gd4Si2O62. Structures were searched with the learned potential PET-MAD, which also proposed the steps, and relaxed on r²SCAN+rVV10's forces at the k-point (¼, ¼, ¼). Values in r²SCAN, PBEsol and LDA are each relaxed again in that functional, on its own lattice, and HSE06's are single points on the r²SCAN+rVV10 structures. Energies, gaps and charges are taken on four k-points that include Γ, after a search for lower electronic states, which also tries spin in the main method, and in the others if the gap is narrow. A gap is between the last filled and the first empty level there, a defect's included. The smooth cutoff is centred at 570 eV, or 510 eV in HSE06. The cell's edges are free and its angles held. The polar phase's long axis is a, its polar and spacer layers alternate along b, and its polar axis is c. Space groups are those of the pure oxides. The starting state was tested for a plateau by relaxing its atoms further, towards 0.001 eV/Å, and then its cell if they moved, and any fall of over 0.5 meV per formula unit was kept. The reversed states and any minimum on a route weren't tested so. The cations are in one fixed quasi-random arrangement. The 4f shell of Gd is held in the core. Coordinations are Hoppe's effective ones, with their weighted bond lengths. The dopants' and vacancies' sites aren't searched again in the reversed state, so it can differ in energy. Uniform reversal is a climbing elastic band on which the rows of anions along c are held in step, as is the ions' net shift along a and b. The atoms are otherwise free. A barrier is its top over the starting state. That top wasn't tested for a second unstable direction, so a lower way may lie beside it. The polarisation is half the charge that a reversal moves along c, by Berry phases. Those phases, and the images' and the reversed state's energies, are at (¼, ¼, ¼). The steepest slope is the field along c at which the band's own path would run downhill throughout. Nothing is relaxed in a field, so it only estimates the intrinsic coercive field. Real films switch by nuclei and moving walls, at lower fields. The free path holds no atoms, and its barrier depends on the cell's size. It was searched with PET-MAD, on which its way between the saddles rests. The other methods have only the saddle that is highest in the main one.", "known_errors": ["The checks against measurements give mean differences, for r²SCAN+rVV10 unless another method is named. Our marks were set beforehand. A value's is in brackets, and changes between compositions or stresses have to be within 50% of their size, with 80% going the right way.", "The polarisation by the tetragonal route, against spontaneous ones inferred from Y-doped HfO2 films: 12% off on 3 values (mark 20%). This met our marks.", "That polarisation, against √3 times the remanent one of (111) HfO2 films with Ce, Y or Zr: 2.1 times as large on 5 values (mark 20%); the changes are 46% off; 2 of 2 go the right way. This missed our marks. A remanent value counts only the part of a film that is polar and switches.", "The steepest slope of a uniform reversal's energy against its polarisation, on the route where it's least, against the coercive fields along c of (111) HfO2 films with Ce, Y or Zr: 7.7 times as large on 5 values (mark 50%). This missed our marks. Films switch by nuclei and moving walls.", "Barriers have no measured values. Other dopants weren't checked, nor the effects of vacancies or strain.", "VASP's r²SCAN+rVV10 differs by 4% on 22 barriers (of 74 meV per formula unit on average).", "In undoped crystals, on 24 barriers (of 106 meV per formula unit on average), the differences from the RPA are 5% for r²SCAN+rVV10, 7% for r²SCAN, 5% for PBEsol, 9% for LDA and 12% for HSE06.", "The free path is searched twice, the second time harder, and the lower sound one is kept. ", "Our DFT code warns that the Berry phases' mesh is coarse, but 2×2×4 k-points changed 15 polarisations by 0.3% at most.", "Another quasi-random arrangement of the dopants changed 48 uniform barriers by 11% on average, and 37 meV per formula unit at most."], "doubts": ["Some of these results are doubtful; see the notes after them."], "starting_state": {"r²SCAN+rVV10": {"a_b_c_A": [5.25, 5.086, 5.112], "volume_per_cation_site_A3": 34.13, "by_element": {"Gd": {"coordination": 6.9, "bond_A": 2.319, "bader_charge_e": 2.22}, "Hf": {"coordination": 6.3, "bond_A": 2.116, "bader_charge_e": 2.72}, "Zr": {"coordination": 6.4, "bond_A": 2.135, "bader_charge_e": 2.68}, "Si": {"coordination": 4.3, "bond_A": 1.707, "bader_charge_e": 3.3}, "O": {"coordination": 3.0, "bond_A": 2.08, "bader_charge_e": -1.38}}, "mean_anion_shifts_from_fluorite_A": {"tetragonal_along_a": 0.306, "polar_along_c": 0.236, "antipolar_along_c": 0.23}}, "gap_eV": {"r²SCAN+rVV10": 4.35, "HSE06": 5.47}}, "uniform_reversal": {"by the tetragonal structure": {"motion": "The threefold oxygens go back through their fluorite sites, and the same layers end polar.", "no_band_to_a_reversed_state": "In r²SCAN+rVV10 the reversed state relaxed to a structure nearer to the tetragonal phase. It ended 0.40 Å rms from the pure tetragonal phase, with 7 atoms over 0.7 Å from its sites, and 32% of the way to the polar phase.", "HSE06_along_the_band": {"about": "The r²SCAN+rVV10 top is image 2, where the start is 0. HSE06 was run on each inner image whose r²SCAN+rVV10 energy over the start is positive and exceeds 80% of HSE06's at that top, and its highest counts as its top. Its own path wasn't relaxed.", "energy_by_image_meV_per_formula_unit": {"2": -3.3}}, "r²SCAN+rVV10": {"tetragonal_minimum": "a distorted one, in which only 31% of the Hf and Zr that could have eight bonds keep them", "anions'_mean_travel_against_the_cations_A": 0.23, "effective_charge_of_an_anion_over_that_travel_e": -1.97, "images": {"charge_switched_uC_per_cm2": [0.0, 7.1, 15.9, 21.8, 28.8, 36.3, 41.2], "energy_meV_per_formula_unit": [0.0, -0.5, 2.7, -0.9, -13.6, -27.0, -36.1], "largest_force_left_eV_per_A": 0.08}}, "top": {"r²SCAN+rVV10": {"a_b_c_A": [5.295, 5.092, 5.116], "volume_per_cation_site_A3": 34.48, "by_element": {"Gd": {"coordination": 6.8, "bond_A": 2.317, "bader_charge_e": 2.22}, "Hf": {"coordination": 5.9, "bond_A": 2.098, "bader_charge_e": 2.72}, "Zr": {"coordination": 6.3, "bond_A": 2.136, "bader_charge_e": 2.69}, "Si": {"coordination": 4.0, "bond_A": 1.662, "bader_charge_e": 3.3}, "O": {"coordination": 2.9, "bond_A": 2.068, "bader_charge_e": -1.38}}, "mean_anion_shifts_from_fluorite_A": {"tetragonal_along_a": 0.309, "polar_along_c": 0.143, "antipolar_along_c": 0.169}}, "gap_eV": {"r²SCAN+rVV10": 4.36, "HSE06": 5.49}}}, "with the layers changing roles": {"motion": "The spacer layers turn polar as the polar ones turn into spacers. Halfway is the Pbcn structure, or the tetragonal one where the antipolar shift vanishes.", "no_band_to_a_reversed_state": "In r²SCAN+rVV10 the reversed state relaxed to a structure nearer to the tetragonal phase. It ended 0.40 Å rms from the pure tetragonal phase, with 6 atoms over 0.7 Å from its sites, and 20% of the way to the antipolar phase."}, "across the cation planes": {"motion": "The threefold oxygens go on through a plane of cations, by the Pbcm structure. That moves charge the opposite way to the other two routes.", "barrier_meV_per_formula_unit": {"r²SCAN+rVV10": 171.7, "r²SCAN": 178.1, "PBEsol": 168.0, "LDA": 169.8, "HSE06": 192.6}, "polarisation_uC_per_cm2": {"r²SCAN+rVV10": 71.6, "r²SCAN": 72.7, "PBEsol": 71.4, "LDA": 71.9}, "steepest_slope_as_a_field_there_and_back_MV_per_cm": {"r²SCAN+rVV10": [19.4, 28.1], "r²SCAN": [20.6, 29.4], "PBEsol": [21.7, 27.2], "LDA": [21.3, 28.1]}, "reversed_state's_energy_meV_per_formula_unit": {"r²SCAN+rVV10": 32.0, "r²SCAN": 27.2, "PBEsol": 30.7, "LDA": 37.9}, "r²SCAN+rVV10": {"anions'_mean_travel_against_the_cations_A": 0.786, "effective_charge_of_an_anion_over_that_travel_e": -2.0, "images": {"charge_switched_uC_per_cm2": [0.0, 3.0, 12.5, 23.8, 37.5, 54.7, 76.3, 84.4, 94.0, 104.9, 115.8, 126.4, 135.1, 143.2], "energy_meV_per_formula_unit": [0.0, 7.5, 38.1, 73.7, 120.9, 157.3, 171.7, 168.7, 159.5, 143.3, 118.9, 78.0, 50.6, 32.0], "largest_force_left_eV_per_A": 0.07}}, "top": {"r²SCAN+rVV10": {"a_b_c_A": [5.311, 5.039, 5.052], "volume_per_cation_site_A3": 33.8, "by_element": {"Gd": {"coordination": 7.0, "bond_A": 2.322, "bader_charge_e": 2.21}, "Hf": {"coordination": 6.0, "bond_A": 2.11, "bader_charge_e": 2.7}, "Zr": {"coordination": 6.0, "bond_A": 2.13, "bader_charge_e": 2.67}, "Si": {"coordination": 4.0, "bond_A": 1.659, "bader_charge_e": 3.29}, "O": {"coordination": 2.8, "bond_A": 2.06, "bader_charge_e": -1.37}}, "mean_anion_shifts_from_fluorite_A": {"tetragonal_along_a": 0.368, "polar_along_c": 0.649, "antipolar_along_c": 0.63}}, "gap_eV": {"r²SCAN+rVV10": 3.95, "HSE06": 5.02}}}}, "lowest_free_path_found": {"search": "PET-MAD relaxed 2 paths, towards 1 reversed state. The one that was kept, by its r²SCAN+rVV10 top, began as the route across the cation planes, taken by single rows of oxygen. It has 11 high summits in PET-MAD, of which r²SCAN+rVV10 refined 1.", "barrier_meV_per_formula_unit": {"r²SCAN+rVV10": 84.5, "r²SCAN": 82.9, "PBEsol": 79.3, "LDA": 82.3, "HSE06": 84.5}, "r²SCAN+rVV10": {"barrier_eV_per_cell": 2.7, "barrier_over_the_lowest_uniform_one": 0.49, "rows_of_oxygen_at_the_top": {"under a fifth of the way": 0, "on their way": 0, "over four fifths of the way": 8}}, "top": {"r²SCAN+rVV10": {"a_b_c_A": [5.265, 5.091, 5.116], "volume_per_cation_site_A3": 34.29, "by_element": {"Gd": {"coordination": 6.8, "bond_A": 2.313, "bader_charge_e": 2.22}, "Hf": {"coordination": 6.3, "bond_A": 2.115, "bader_charge_e": 2.71}, "Zr": {"coordination": 6.3, "bond_A": 2.134, "bader_charge_e": 2.68}, "Si": {"coordination": 3.7, "bond_A": 1.675, "bader_charge_e": 3.27}, "O": {"coordination": 3.0, "bond_A": 2.079, "bader_charge_e": -1.38}}, "mean_anion_shifts_from_fluorite_A": {"tetragonal_along_a": 0.306, "polar_along_c": 0.981, "antipolar_along_c": 0.935}}, "gap_eV": {"r²SCAN+rVV10": 3.97, "HSE06": 5.08}}}, "changes": {"from": "Hf0.5Zr0.5O2, stress-free", "the barrier to uniform reversal across the cation planes, in meV per formula unit": {"r²SCAN+rVV10": 23.5, "r²SCAN": 16.3, "PBEsol": 15.6, "HSE06": 11.1, "methods_agree_on_the_sign": "yes"}, "the barrier on the lowest free path found, in meV per formula unit": {"methods_agree_on_the_sign": "yes"}, "the polarisation that reverses across the cation planes, in μC/cm²": {"r²SCAN+rVV10": 4.3, "r²SCAN": 4.2, "PBEsol": 4.4, "LDA": 5.2, "methods_agree_on_the_sign": "yes"}}, "r²SCAN+rVV10_structure_at_the_top_across_the_cation_planes": {"cell_A": [[10.622, 0.0, 0.0], [0.0, 10.079, 0.0], [0.0, 0.0, 10.103]], "fractional_positions": {"Gd": "0.0131 0.0040 0.9717; 0.5019 0.4972 0.4647; 0.4931 0.7454 0.7202; 0.7240 0.4985 0.2214", "Hf": "0.0117 0.0065 0.4725; 0.9895 0.2372 0.7129; 0.0062 0.5203 0.4767; 0.9774 0.7472 0.2158; 0.2703 0.1980 0.4868; 0.2642 0.7451 0.5006; 0.4804 0.2452 0.7239; 0.5169 0.5127 0.9633; 0.4831 0.7395 0.2027; 0.7398 0.0291 0.7298; 0.7716 0.2405 0.9853; 0.7740 0.2477 0.4697; 0.7684 0.7339 0.9720", "Zr": "0.9840 0.2271 0.2292; 0.0138 0.5147 0.9727; 0.9819 0.7375 0.7343; 0.2381 0.0149 0.2083; 0.2313 0.0011 0.7401; 0.2675 0.2468 0.9604; 0.2344 0.5088 0.7399; 0.2750 0.7392 0.9775; 0.5288 0.0066 0.9641; 0.5138 0.0131 0.4689; 0.7307 0.0003 0.2221; 0.7342 0.5116 0.7031; 0.7578 0.7368 0.4516", "Si": "0.2070 0.5734 0.2667; 0.5245 0.2209 0.2033", "O": "0.1402 0.1671 0.1025; 0.1254 0.1379 0.3497; 0.1212 0.1415 0.6015; 0.1266 0.1598 0.8452; 0.1532 0.4328 0.3254; 0.0522 0.4229 0.7231; 0.1921 0.4252 0.9508; 0.1394 0.6213 0.1249; 0.1193 0.6760 0.3595; 0.1204 0.6378 0.6038; 0.1246 0.6547 0.8588; 0.0613 0.9265 0.2118; 0.1841 0.9206 0.5014; 0.0494 0.9220 0.7395; 0.2147 0.9320 0.9698; 0.3957 0.1554 0.1316; 0.3573 0.0717 0.3629; 0.3753 0.0824 0.6145; 0.3784 0.0992 0.8604; 0.4255 0.3003 0.4998; 0.2966 0.3201 0.7152; 0.4426 0.3342 0.9251; 0.3879 0.5990 0.0871; 0.3443 0.6154 0.3299; 0.3531 0.5862 0.5927; 0.3767 0.6005 0.8458; 0.3053 0.8302 0.1971; 0.4389 0.8305 0.5007; 0.2915 0.8169 0.7322; 0.4526 0.8262 0.9806; 0.6273 0.1553 0.0962; 0.6042 0.1546 0.3327; 0.6283 0.1439 0.5904; 0.6364 0.1660 0.8478; 0.5247 0.3787 0.2231; 0.7024 0.4260 0.4629; 0.5614 0.4229 0.7074; 0.6894 0.4144 0.9968; 0.6248 0.6551 0.0887; 0.6066 0.6585 0.3379; 0.6394 0.6527 0.5886; 0.6381 0.6329 0.8476; 0.5499 0.9277 0.2127; 0.6869 0.9231 0.4458; 0.5694 0.9430 0.7652; 0.7088 0.9280 0.9977; 0.8712 0.1032 0.1058; 0.8752 0.0922 0.3480; 0.8782 0.0954 0.5941; 0.8737 0.1298 0.8439; 0.8140 0.3082 0.2468; 0.9606 0.3262 0.4594; 0.8145 0.3293 0.6755; 0.9468 0.3340 0.0130; 0.8833 0.5940 0.1036; 0.8850 0.5986 0.3490; 0.8770 0.6150 0.5970; 0.8751 0.5914 0.8479; 0.8007 0.8161 0.2232; 0.9342 0.8308 0.4537; 0.8106 0.8387 0.7583; 0.9545 0.7960 0.9961"}}, "notes_on_the_results": {"doubts": ["Of two searches for the stress-free polar phase, before any neutral vacancy was added, the less distorted cell was kept, which lay 20% of the way to another phase or variant. The other, at 33%, was 4 meV per formula unit lower in r²SCAN+rVV10.", "On the route by the tetragonal structure none of HSE06's inner points lies above the start, so it's given no barrier."]}, "run_times": ["tighter r²SCAN+rVV10 relaxations of the phases in our DFT code, 10 runs (94 atoms): 45 to 237 s each on 8 vCPUs (AMD EPYC, Intel Xeon).", "one route's r²SCAN+rVV10 relaxations and elastic bands in our DFT code, with starts and steps from PET-MAD, 3 runs (94 atoms): 1,037 to 3,491 s each on 8 vCPUs (AMD EPYC, Intel Xeon).", "a search for paths with PET-MAD, and its r²SCAN+rVV10 saddles in our DFT code, 2 runs (94 atoms): 935 to 956 s each on 16 vCPUs (AMD EPYC, Intel Xeon).", "r²SCAN+rVV10 single points in our DFT code, with a search for lower electronic states and Bader charges (94 atoms): 1,336 s on 8 vCPUs (AMD EPYC).", "the phases, bands and saddle relaxed again in r²SCAN, in our DFT code, with steps from PET-MAD (94 atoms): 1,005 s on 8 vCPUs (AMD EPYC).", "tighter r²SCAN relaxations of the phases in our DFT code (94 atoms): 468 s on 8 vCPUs (Intel Xeon).", "r²SCAN single points in our DFT code, with a search for lower electronic states (94 atoms): 670 s on 8 vCPUs (AMD EPYC).", "the phases, bands and saddle relaxed again in PBEsol, in our DFT code, with steps from PET-MAD (94 atoms): 884 s on 8 vCPUs (AMD EPYC).", "tighter PBEsol relaxations of the phases in our DFT code (94 atoms): 901 s on 8 vCPUs (Intel Xeon).", "PBEsol single points in our DFT code, with a search for lower electronic states (94 atoms): 411 s on 8 vCPUs (AMD EPYC).", "the phases, bands and saddle relaxed again in LDA, in our DFT code, with steps from PET-MAD (94 atoms): 1,065 s on 8 vCPUs (Intel Xeon).", "tighter LDA relaxations of the phases in our DFT code (94 atoms): 475 s on 8 vCPUs (Intel Xeon).", "LDA single points in our DFT code, with a search for lower electronic states (94 atoms): 855 s on 8 vCPUs (Intel Xeon).", "HSE06 single points in our DFT code, with a search for lower electronic states, 2 runs (94 atoms): 20 to 69 s each on one H100.", "r²SCAN+rVV10 single points in our DFT code, with a search for lower electronic states and Berry phases (94 atoms): 1,916 s on 8 vCPUs (Intel Xeon).", "r²SCAN single points in our DFT code, with a search for lower electronic states and Berry phases (94 atoms): 1,259 s on 8 vCPUs (Intel Xeon).", "PBEsol single points in our DFT code, with a search for lower electronic states and Berry phases (94 atoms): 582 s on 8 vCPUs (AMD EPYC).", "LDA single points in our DFT code, with a search for lower electronic states and Berry phases (94 atoms): 378 s on 8 vCPUs (AMD EPYC)."]}